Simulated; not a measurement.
{"series": "Knocking atoms off bare Mo(110), then modified (added N: 4 in the cell, or 4.8 per nm²), along the normal", "what_changes": "the kicked atoms", "about": "These values are gathered from the members' own records, and the series may have further members that aren't given here. A pair of members is compared in the methods that have both. The methods disagree on it if two put it in opposite orders, each by more than any stated margin, and it's otherwise too close to tell if one is within that margin. Signs are counted likewise. A percentage is null where the mean size is within the margin. Agreement between methods doesn't show that they're right.", "quantities": [{"quantity": "the least kick that takes it off, in eV", "methods_and_checks": ["Molecular dynamics in r²SCAN in VASP, on few k-points, with each threshold found to within 3%. Where surfaces are compared, each has one site, chosen for its few bonds to the host, and beside a foreign atom if any is. It needn't be the easiest site. A group's atoms all get the same velocity, and the threshold for a recoil of just one of them could be quite different. A sample was searched again in other functionals. Three thresholds in r²SCAN were checked against electron-beam damage. A threshold's largest part is the energy to free an atom, which was checked by 24 elements' cohesive energies, without zero-point or spin–orbit terms. In r²SCAN those are a mean of 0.36 eV (6%) off, and the differences between elements 0.51 eV (25%), of which 94% have the right sign. The three thresholds meet the marks that were set beforehand, but those differences miss theirs, of 20%, so a comparison between elemental solids is rough."], "members": [{"member": "Mo from atom 49, with 12 bonds to Mo and N", "note": "It probably has to squeeze past another atom.", "r²SCAN": 10.2}, {"member": "MoN from atom 49, with 13 bonds to Mo and N", "note": "Mo leaves.", "r²SCAN": 10.7}, {"member": "N from atom 60, with 3 bonds to Mo", "r²SCAN": 7.41}]}, {"quantity": "the frozen removal energy, in eV", "methods_and_checks": ["In VASP, on few k-points. The energy to take the kicked atoms far away with every atom frozen, theirs and the slab's, as single points on the r²SCAN structure. The slab and the free atoms are each neutral, and each the lowest that a few starting spins led to. The other methods start from r²SCAN's electronic states, and only rVV10 has long-range dispersion. Nothing relaxes, so it's more than a desorption energy. It can't be measured."], "members": [{"member": "Mo from atom 49, with 12 bonds to Mo and N", "r²SCAN": 8.57, "r²SCAN+rVV10": 8.97, "PBEsol": 10.2, "RPBE": 8.09}, {"member": "MoN from atom 49, with 13 bonds to Mo and N", "r²SCAN": 11.34, "r²SCAN+rVV10": 11.83, "PBEsol": 12.66, "RPBE": 10.13}, {"member": "N from atom 60, with 3 bonds to Mo", "r²SCAN": 7.15, "r²SCAN+rVV10": 7.26, "PBEsol": 7.94, "RPBE": 6.9}], "agreement": {"margin": 0.1, "all methods": {"on_each_member's_sign": {"agree": 3, "disagree": 0}, "on_each_pair's_order": {"agree": 3, "disagree": 0}}, "r²SCAN+rVV10 against r²SCAN": {"on_each_member's_sign": {"agree": 3, "disagree": 0}, "on_each_pair's_order": {"agree": 3, "disagree": 0}, "mean_difference": 0.333, "mean_absolute_difference_as_percent_of_the_mean_size": 3.7, "mean_absolute_difference_in_changes_between_members_as_percent_of_their_mean_size": 9.1}, "PBEsol against r²SCAN": {"on_each_member's_sign": {"agree": 3, "disagree": 0}, "on_each_pair's_order": {"agree": 3, "disagree": 0}, "mean_difference": 1.25, "mean_absolute_difference_as_percent_of_the_mean_size": 13.8, "mean_absolute_difference_in_changes_between_members_as_percent_of_their_mean_size": 20.0}, "RPBE against r²SCAN": {"on_each_member's_sign": {"agree": 3, "disagree": 0}, "on_each_pair's_order": {"agree": 3, "disagree": 0}, "mean_difference": -0.647, "mean_absolute_difference_as_percent_of_the_mean_size": 7.2, "mean_absolute_difference_in_changes_between_members_as_percent_of_their_mean_size": 22.9}}}]}